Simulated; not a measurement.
{"formula": "Zn0.25Cd0.75Te", "space_group": "P6_3mc", "property": "random alloy", "of": {"alloy": "Zn1-xCdxTe", "x": 0.75}, "method": {"name": "r²SCAN+rVV10 on a special quasirandom cell of 80 atoms, at 0 K and without the entropy of mixing; the gap is HSE06's without spin–orbit coupling, self-consistent on one k-point, plus what a dense mesh adds in the end members, and with degenerate band edges averaged", "program": "The DFT code, and icet 4.0 for the arrangement", "known_error": "In our tests on 14 alloys of tetrahedral semiconductors, the gap (with spin–orbit coupling, where that was calculated) was on average 0.2 eV narrower than the measured one (mostly at low temperature); outside the nitrides the bowing was on average 0.1 eV off, and usually too small; and six alloys' interaction parameters lay on average 0.03 eV from those fitted to phase diagrams, usually above."}, "notes": ["The gap with spin–orbit coupling is HSE06's, less the 0.27 eV that the coupling takes from the end members' gaps in r²SCAN+rVV10, in proportion.", "The distances are means over each shared site's 4 nearest atoms.", "The formation energy is relative to hcp Cd, hcp Zn and trigonal Te."], "structure": {"cell": {"a": 4.521, "c": 7.429}, "sites": [[{"Zn": 0.25, "Cd": 0.75}, "2b", "1/3", "2/3", 0], ["Te", "2b", "1/3", "2/3", 0.3739]], "relaxed_in": "r²SCAN+rVV10", "starting_structure": "one between the relaxed ZnTe and CdTe, both begun in the structure of ZnTe, which is a measured one from the Crystallography Open Database"}, "values": {"band_gap_eV": 1.74, "band_gap_with_spin_orbit_eV": 1.47, "gap_type": "direct", "valence_top_at": "Γ", "conduction_bottom_at": "Γ", "bowing_at_this_x_eV": 0.3, "end_members_gaps_in_this_structure_eV": {"ZnTe": 2.35, "CdTe": 1.61}, "mixing_energy_meV_per_atom": 6.9, "interaction_parameter_eV_per_shared_site": 0.074, "formation_energy_eV_per_atom": -0.511, "density_g_per_cm3": 5.77, "volume_Å3_per_atom": 32.87, "volume_above_vegards_law_percent": -0.2, "mean_nearest_neighbour_distances_Å": {"Zn–Te": 2.66, "Cd–Te": 2.82}}, "ground_state": {"method": "r²SCAN+rVV10", "program": "dft", "energy_above_hull_meV_per_atom": 10}, "notes_on_the_results": {"notes": ["Among measured and predicted phases the hull is of CdTe (F-43m) and ZnTe (F-43m), and lies 3 meV per atom below the end members in this structure, from which the mixing energy is taken.", "The structure is the supercell's average, in ZnTe's symmetry, and the atoms lie up to 0.24 Å from its sites. A learned potential took the relaxation's first steps, and DFT finished it.", "Another structure of this formula, one built by analogy in space group P-43m, lies 3 meV per atom below the crystal, which counts as a tie, and has nearly the same volume."]}, "run_times": {"this_property": ["r²SCAN+rVV10 single point, 3 runs (4 atoms): from 4 s (108 k-points, spin-polarised) to 5 s (75 k-points) on 4 vCPUs (AMD EPYC), summing to 14 s.", "r²SCAN+rVV10 relaxation (4 atoms, 108 k-points, 5 steps): 7 s on 4 vCPUs (AMD EPYC 9R45).", "r²SCAN+rVV10 single point with band energies, 2 runs (4 atoms, 108 k-points): 5 s (bands at 3 k-points) and 8 s (bands at 64 k-points) on 4 vCPUs (AMD EPYC).", "r²SCAN+rVV10+SOC single point with band energies (4 atoms, 75 k-points, bands at 8 k-points): 9 s on 4 vCPUs (AMD EPYC).", "r²SCAN+rVV10+SOC single point with band energies (4 atoms, 75 k-points, with a search for the band edges over many further k-points): 5 s on 16 vCPUs (AMD EPYC).", "The learned potential PET-MAD, first guess at the structure, which DFT may not use (4 atoms): 17 s on 4 vCPUs (AMD EPYC).", "r²SCAN+rVV10 single point, 4 runs (4 atoms): from 8 s (75 k-points, spin-polarised) to 16 s (160 k-points) on 4 vCPUs (AMD EPYC), summing to 45 s.", "r²SCAN+rVV10 relaxation (4 atoms, 75 k-points, 5 steps): 10 s on 4 vCPUs (AMD EPYC).", "r²SCAN+rVV10 relaxation (80 atoms, 2×2×2 k-mesh, 4 steps): 2.2 min on 16 vCPUs (AMD EPYC).", "r²SCAN+rVV10 single point with band energies, 4 runs (4 atoms): from 6 s (75 k-points, bands at 3 k-points) to 10 s (75 k-points, bands at 60 k-points) on 4 vCPUs (AMD EPYC), summing to 30 s.", "r²SCAN+rVV10 single point with band energies (80 atoms, 1 k-point, bands at 1 k-point): 31 s on 16 vCPUs (AMD EPYC).", "The learned potential PET-MAD, relaxations of the shaken end members, with the choice of their supercell (80 atoms): 55 s on 4 vCPUs (AMD EPYC).", "HSE06 single point with band energies, 4 runs (4 atoms, bands at 3 k-points): from 11 s (108 k-points) to 21 s (144 k-points) on 16 vCPUs (AMD EPYC), summing to 63 s.", "icet and the learned potential PET-MAD, search for a special quasirandom structure, and its relaxation to start DFT from (80 atoms): 57 s on 4 vCPUs (AMD EPYC).", "r²SCAN+rVV10+SOC single point with band energies, 2 runs (4 atoms, 20 k-points, bands at 3 k-points): 12 to 17 s each on 4 vCPUs (AMD EPYC).", "HSE06 single point with unfolded bands (80 atoms, 1 k-point, bands at 1 k-point): 27 min on 32 vCPUs (AMD EPYC).", "Together these used 16 vCPU-hours.", "Of these, the runs added for a random alloy's supercell (methods run: r²SCAN+rVV10, a learned potential, HSE06, r²SCAN+rVV10+SOC) used 16 vCPU-hours.", "A calculation may also rest on runs that weren't added for it.", "Its runs, timed or not, include those on its pure end members."]}}